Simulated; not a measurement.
{"formula": "PbTiO3", "space_group": "P4mm", "property": "point defect", "of": {"defect": "F on O's site", "site": ["O", "1b", 0.5, 0.5, 0.8397]}, "method": {"name": "r²SCAN supercell at one k-point, searched from several starting structures in PBEsol, corrected for its size, and set against HSE06's band edges, with the energies of the states that are stable or nearly so from a larger supercell of 125 atoms", "program": "VASP 6.6.1, with our DFT code for the band edges and the permittivity, and pydefect 0.10.1 for the correction", "known_error": "Twenty donors' levels were 0.15 eV from measured ones on average, but the seven deeper than 0.1 eV were 0.4 off and the worst 1.4; formation energies were 0.5 eV off for Schottky and Frenkel pairs, nearly all in halides, and a like calculation of neutral oxygen vacancies was 0.8 eV off; those tests had no larger supercell."}, "notes": ["The remaining notes are on the crystal's structure and ground state.", "The gap in r²SCAN is typically 20 to 30% too narrow, by our tests."], "caution": "The crystal's structure or ground state is in some doubt; see the notes after the results.", "structure": {"cell": {"a": 3.842, "c": 4.486}, "sites": [["Pb", "1a", 0, 0, 0], ["Ti", "1b", 0.5, 0.5, 0.4515], ["O", "1b", 0.5, 0.5, 0.8397], ["O", "2c", 0.5, 0, 0.3486]], "relaxed_in": "r²SCAN", "starting_structure": "a measured one from the Crystallography Open Database"}, "values": {"host_band_gap_eV": 3.06, "stable_charges": [1, 0], "further_charges_may_be_stable": true, "transition_levels": [{"charges": "+1/0", "above_valence_band_eV": 2.54, "below_conduction_band_eV": 0.52, "kind": "electron localised at the defect"}], "formation_energy_with_fermi_level_at_valence_band_top_eV": {"+1": -1.49, "0": 1.05}, "formation_energy_with_fermi_level_in_mid_gap_eV": 0.04, "growth_for_these_energies": {"favours_the_defect": "most", "chemical_potentials_from_elements_at_0_K_eV": {"F": -3.84, "O": -2.69}, "in_equilibrium_with": ["elemental Pb", "solid PbF₂ from the Materials Project", "solid Pb₂Ti₄O₉F₂ from the Materials Project"]}, "unpaired_electrons": {"+1": 0, "0": 1}, "capture_of_a_carrier": {"charge_before": 0, "captures": "hole", "zero_phonon_line_eV": 2.54, "relaxation_energy_eV": 0.78, "mean_phonon_energy_meV": 82, "huang_rhys_factor": 9.5, "classical_barrier_to_nonradiative_capture_eV": 1.0, "emission_peak_if_radiative_eV": 1.76, "emission_width_at_300_K_eV": 0.62}}, "ground_state": {"method": "r²SCAN", "program": "our DFT code", "energy_above_hull_meV_per_atom": 0, "magnetic_order": "none"}, "notes_on_the_results": {"notes": ["Charges from +1 to −1 were calculated, in a supercell of 60 atoms whose images lie 9.7 Å apart. There, at one mean-value k-point, away from Γ, VASP relaxed 15 defect structures with PBEsol, and then, with r²SCAN, the best at each charge that the defect held. A relaxation stops, often at its first step in the second functional, once it is predicted to gain under 4 meV more in the first or 8 meV in the second, and that gain is counted. One that runs out of steps may have up to 50 meV left. The size correction (after Kumagai and Oba) uses a static permittivity of 17 to 52 by axis. Each of two sites of O had its own search through the charges. The numbers here are for the site O1, on which the defect costs least in r²SCAN, to within 0.05 eV, at a charge of 0.", "Aligned by the mean electrostatic potential, HSE06's valence-band top lies 0.37 eV below r²SCAN's, and its conduction-band bottom 0.55 eV above r²SCAN's, whose gap is 2.14 eV with the supercell's settings. These values leave out spin–orbit coupling, which narrows the ground state's gap by 0.02 eV. Unless it is said below, a deep level stays put while those edges move, so its depth changes by that edge's shift.", "With r²SCAN, VASP also relaxed the states that are stable or nearly so in a larger supercell, of 125 atoms whose images lie 12.4 Å apart, and corrected them likewise. That changed their energies by −0.01 eV at +1 and −0.01 eV at 0 with the electron trapped. The results include those changes, while the structures, the relaxation that follows a capture and any other state's energy are the first cell's. Counting from the valence-band top, the first cell alone gave (+1/0) at 2.54 eV.", "At the level (+1/0) the electron is localised on a single Ti (one with 1 F and 5 O neighbours). Its energy is taken from the orbital that it fills, in the distorted cell with that orbital empty, since r²SCAN would spread it out, and moves with the conduction-band bottom from r²SCAN to HSE06. It isn't known whether the defect can turn negative, since no starting structure put a second electron into the first one's distortion.", "At a charge of +1, it has 1 Ti at 1.93 Å, where O had 1 Ti at 1.74 Å. At a charge of 0 the defect has the localised electron. 84% of its orbital is on one Ti. The Ti's bond to F, of 1.93 Å, lengthens by 0.09 Å, and its 5 bonds to O, of 1.93 to 2.18 Å, lengthen by between 0.02 and 0.11 Å.", "At a charge of 0 the defect can capture a hole from the valence-band top, which frees 2.54 eV. The atoms then move, by 2.1 amu^½ Å in mass-weighted distance, and give 0.78 eV to phonons, so the emission peaks at 1.76 eV. Of that relaxation, 0.29 eV is the correction for the cell's size, mostly for the ions' polarisation beyond it. The motion and its forces are only those within the cell. By the forces that set off that motion, the phonons' mean energy is 82 meV, and so the Huang–Rhys factor is 9.5. That makes the band 0.59 eV wide at half its height in the cold, and 0.62 eV at 300 K. The two states' parabolas cross 1.0 eV up, which is the classical barrier to capture without light. Any error in HSE06's gap passes into these energies. Stiff modes rule the phonons' mean energy, so the Huang–Rhys factor is a lower bound. In our tests in GaN, this method's emission peaks were 0.15 to 0.9 eV too low.", "The levels on the other site are only for information, and are from r²SCAN's energies in the first supercell, counted from HSE06's valence-band top. On O2 it costs 0.02 eV more in mid-gap, and has (+1/0) at 2.86 eV.", "F₂ and O₂ are taken as no richer than at 1000 K and 1 bar, and all else is at 0 K. With the Fermi level less than 1.49 eV above the valence-band top its energy is below zero, so it would form until it had pushed the Fermi level back.", "Only the nearest neighbours are listed, so longer bonds may be left out. An element's sites are numbered in the order in which the structure lists them. In such a compound of Pb and Ti, HSE06's gap may be too wide as well as too narrow, and the levels' depths err with it. The edges' error also passes into the formation energies of charged states, and of those with a shallow or localised carrier.", "The remaining notes are on the crystal's structure and ground state.", "Its cell's c ends 8% longer than in the measured structure from which it began, which is beyond the usual error."]}, "run_times": {"this_property": ["Our DFT code, r²SCAN single point, 2 runs (5 atoms): 3 s (150 k-points) and 5 s (588 k-points) on 4 vCPUs (AMD EPYC).", "Our DFT code, HSE06 single point with band energies (5 atoms, 180 k-points, bands at 2 k-points): 19 s on 16 vCPUs (AMD EPYC).", "Our DFT code, r²SCAN single point with band energies (5 atoms, 256 k-points, bands at 4 k-points): 7 s on 4 vCPUs (Intel Xeon).", "Our DFT code, r²SCAN DFPT Γ-point phonons, permittivity and Born charges with their ground state (5 atoms, 150 k-points, further k-points of its own for the field's response): 19 s on 4 vCPUs (Intel Xeon 6975P-C).", "pydefect, finite-size charge corrections, 21 runs: 2 to 3 s each on 4 vCPUs, summing to 46 s.", "Its runs, timed or not, include those on the perfect crystal, and any on an element, but not those behind its hull of competing phases."]}}